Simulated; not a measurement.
{"molecule": "Ta(SiMe3)F4", "what": "How tetrafluoro(trimethylsilyl)tantalum ionises, takes up an electron and breaks into ions, in the gas", "formula": "C3H9F4SiTa", "ligands": {"SiMe3": "trimethylsilyl"}, "about": "Each species is calculated as one molecule in vacuum, in its lowest form found. Molecules are chosen to fill series, and some have never been made.", "series": ["The ions of TaF4X, in the gas", "Ions by the loss of X from TaF4X, in the gas", "Ions by the loss of F from TaF4X, in the gas"], "method": {"program": "PySCF 2.15.1, with density fitting. Our own code converges most of its orbitals, by direct minimisation, moves the atoms, and does some of its sums in a faster order.", "structures": "Relaxed in ωB97X-D3(BJ) and def2-TZVP (def2-SVP on C and H past 12 atoms), with core potentials beyond Kr, and with diffuse s and p functions for an anion. Differences of its forces gave the harmonic vibrations. Hirshfeld's charges and spins rest on spherical, spin-restricted Hartree–Fock atoms in their ground configurations, with fractional fillings.", "search": "A neutral's shapes, conformers and spins were searched with the learned potential OrbMol-v2, and then with DFT. Each ion was relaxed in its likely spins, first in def2-SVP, from the neutral's structure, from forms that the potential proposed and, with up to 8 atoms, from stretched and bent ones. It's the lowest form that any start reached, even if its bonds changed. Other isomers weren't searched for, and may lie lower.", "energies": "Differences of single points on those structures, with all electrons and scalar relativity (X2C), in x2c-TZVPPall with diffuse s, p and d functions (on H, x2c-TZVPall with a diffuse s). Each electronic state is the lowest found in ωB97X-D3(BJ), and the other methods start from it. Open shells are unrestricted, and so is a singlet where that was found to lower it. The main method is ωB97M-V, whose VV10 term is added after convergence, and B2GP-PLYP is a double hybrid. Each species has the spin that is lowest in ωB97M-V, unless all three other functionals put another lower. PBE0, and r²SCAN more so, tend to spread a hole or an extra electron too widely, which makes such ions too stable. An anion counts only if it holds its electron, in ωB97M-V and at its own structure, since the energy of one that doesn't depends on the basis.", "shared_terms": "Every method's value includes the same spin–orbit shift, from two-component X2C with Boettger's screening, in a split-valence basis, with 30% exact and 70% non-collinear Slater exchange, whose spin part is scaled where a transition metal's spin would otherwise change. In tests that scaling itself lowered a state by up to 0.14 eV (2% of an ionisation energy), and which states had it isn't recorded. The shift can also miss much of a degenerate level's lowering, which matters most in small radicals of heavy metals. Adiabatic values and thresholds are for 0 K, with the same unscaled zero-point energies. Vertical ones have none. An affinity is positive where the anion lies below the neutral.", "neutrals_whose_search_was_refined_in_PBE0-D3(BJ)_in_dft": ["Ta(SiMe3)F4", "TaF4", "SiMe3"]}, "checks_against_measurements": ["On 24 measured vertical ionisation energies of transition metals' compounds (d⁰ and d¹⁰ halides and oxides, metallocenes and two carbonyls), ωB97M-V is off by a mean of 0.22 eV (2.3%), which passes the limit of 5% that was set beforehand, as do its trends. It had no case like this one, so this counts as unchecked.", "On 23 measured adiabatic ionisation energies of transition metals' compounds (small oxides, carbonyls, Cp compounds and three monofluorides), ωB97M-V is off by a mean of 0.22 eV (2.9%), which passes the limit of 5% that was set beforehand, as do its trends. It had no case like this one, so this counts as unchecked.", "On 36 measured adiabatic electron affinities of transition metals' compounds (mostly oxides and carbonyls, with only two halides), ωB97M-V is off by a mean of 0.20 eV (9.8%), which passes the limit of 12% that was set beforehand, as do its trends. It had no case like this one, so this counts as unchecked.", "On 14 measured vertical detachment energies (two thirds of them of metal halides' closed-shell anions), ωB97M-V is off by a mean of 0.13 eV (2.7%), but that is too few to judge. It gave no value for 1 more. Its mean signed error is -2.0%, and its largest is 0.22 eV. Its differences between related molecules are 17% off, and 5 of the 5 that are clearly not zero have the right sign. The other methods' mean errors are PBE0-D3(BJ) 11.1% on 14, r²SCAN-D4 15.0% on 14, B2GP-PLYP-D3(BJ) 5.4% on 14, CCSD(T) 1.2% on 14.", "On 16 measured thresholds of dissociative ionisation (of halomethanes, three hydrides and three carbonyls), ωB97M-V is off by a mean of 0.25 eV (2.1%), which passes the limit of 3% that was set beforehand, as do its trends. It had no case like this one, so this counts as unchecked.", "Vertical affinities and the other thresholds have no check of their own."], "check_of_the_search": "120 of these molecules, of up to 25 atoms, were drawn at random and calculated again from other starts, with twice the search. Of 63 main-group ones, 59 kept their ionisation energies and adiabatic affinity within 0.05 eV (about 0.5% of an ionisation energy), and in 1 a value changed by over 0.2 eV or only one search found the ion. Of 57 with a transition metal, 54 kept their ionisation energies and adiabatic affinity within 0.05 eV (about 0.5% of an ionisation energy), and in none a value changed by over 0.2 eV or only one search found the ion.", "check_in_a_second_code": "Psi4 1.11 repeated ωB97M-V's single points for 56 small molecules drawn at random, from its own first guess and with no search for the electronic state. Of 99 adiabatic ionisation energies and affinities, 88 agree within 0.02 eV (about 0.2% of an ionisation energy, or 1% of an affinity), and 9 differ by over 0.1 eV. In 8 of those Psi4's total energies are the higher, as they would be if it stopped in a higher state. The median difference is 0.3 meV. ", "ionisation": {"vertical_ionisation_energy": {"eV": {"ωB97M-V": 9.57, "PBE0-D3(BJ)": 9.39, "r²SCAN-D4": 9.2, "B2GP-PLYP-D3(BJ)": 9.53}, "agreement": "They agree on its sign, and span 0.37 eV (4% of ωB97M-V's).", "of_which_eV": {"spin–orbit": 0.01}}, "adiabatic_ionisation_energy": {"the_ion_is": "rearranged", "eV": {"ωB97M-V": 7.49, "PBE0-D3(BJ)": 7.64, "r²SCAN-D4": 7.61, "B2GP-PLYP-D3(BJ)": 7.65}, "agreement": "They agree on its sign, and span 0.16 eV (2% of ωB97M-V's).", "of_which_eV": {"zero-point": 0.01, "spin–orbit": -0.01}}, "the_ion's_relaxation_from_the_neutral's_structure_in_ωB97M-V_eV": -2.07, "the_orbital_that_is_emptied_in_ωB97M-V": {"percent_on": {"Si 3p": 30, "Ta 5d": 29, "C 2p": 12, "Ta 6s": 11, "H 1s": 7, "F 2p": 4, "beyond the free atoms' filled and partly filled shells": 5}, "rms_radius_Å": 1.9, "without_that_electron_it_is_a": "doublet"}, "notes": ["Ta(SiMe3)F4⁺ has 1 new Si–F contact at a bonding distance (1.81 Å).", "A spectrum is unlikely to show the adiabatic value, since that form is so unlike the neutral, and a barrier may lie between them.", "In the search's def2-SVP, the lowest form with the neutral's bonds is a doublet 0.8 eV higher, which may not be a minimum."]}, "attachment": {"vertical_electron_affinity": {"eV": {"ωB97M-V": 0.58, "PBE0-D3(BJ)": 0.54, "r²SCAN-D4": 0.49, "B2GP-PLYP-D3(BJ)": 0.44}, "agreement": "They agree on its sign, and span 0.14 eV (24% of ωB97M-V's).", "of_which_eV": {"spin–orbit": 0.1}}, "adiabatic_electron_affinity": {"eV": {"ωB97M-V": 1.26, "PBE0-D3(BJ)": 1.16, "r²SCAN-D4": 1.1, "B2GP-PLYP-D3(BJ)": 1.15}, "agreement": "They agree on its sign, and span 0.16 eV (13% of ωB97M-V's).", "of_which_eV": {"zero-point": 0.07, "spin–orbit": 0.0}}, "anion's_vertical_detachment_energy": {"eV": {"ωB97M-V": 2.05, "PBE0-D3(BJ)": 1.99, "r²SCAN-D4": 1.88, "B2GP-PLYP-D3(BJ)": 1.93}, "agreement": "They agree on its sign, and span 0.17 eV (8% of ωB97M-V's).", "of_which_eV": {"spin–orbit": 0.03}}, "the_ion's_relaxation_from_the_neutral's_structure_in_ωB97M-V_eV": -0.7, "the_extra_electron's_orbital_in_the_relaxed_anion_in_ωB97M-V": {"percent_on": {"Ta 5d": 70, "F 2p": 13, "Ta 6s": 4, "beyond the free atoms' filled and partly filled shells": 7}, "rms_radius_Å": 1.6, "without_that_electron_it_is_a": "singlet"}}, "breaking": {"a_threshold_is": "The least energy that an electron has to bring, for two parts at rest in their lowest forms. An ion can appear later than that, since no barrier or rate of breaking is calculated, and attachment happens only at the molecule's resonances, which aren't calculated either. A negative threshold means that the step gives out energy. To break a bond into neutrals or an ion pair, an electron usually has to excite the molecule first, which can take several eV more than the energy given. Only the breaks that are listed were calculated, and another, such as one within a ligand or the loss of H2 or HX, may need less.", "breaks": [{"parts": [{"species": "TaF4", "name": "tantalum tetrafluoride", "spins": {"TaF4": "doublet"}, "notes": ["Its ions weren't calculated here."]}, {"species": "SiMe3", "name": "trimethylsilyl radical", "spins": {"SiMe3": "doublet", "SiMe3⁺": "singlet", "SiMe3⁻": "singlet"}, "in_ωB97M-V_eV": {"adiabatic ionisation energy": 6.05, "adiabatic electron affinity": 0.92}}], "thresholds": [{"bond dissociation energy at 0 K": "Ta(SiMe3)F4 → TaF4 + SiMe3", "eV": {"ωB97M-V": 2.57, "PBE0-D3(BJ)": 2.47, "r²SCAN-D4": 2.41, "B2GP-PLYP-D3(BJ)": 2.64}, "agreement": "They agree on its sign, and span 0.23 eV (9% of ωB97M-V's).", "of_which_eV": {"zero-point": -0.07, "spin–orbit": -0.01}}, {"dissociative ionisation": "e⁻ + Ta(SiMe3)F4 → TaF4 + SiMe3⁺ + 2 e⁻", "eV": {"ωB97M-V": 8.61, "PBE0-D3(BJ)": 8.7, "r²SCAN-D4": 8.71, "B2GP-PLYP-D3(BJ)": 8.8}, "agreement": "They agree on its sign, and span 0.19 eV (2% of ωB97M-V's).", "of_which_eV": {"zero-point": -0.09, "spin–orbit": -0.01}, "dissociation_energy_of_Ta(SiMe3)F4⁺_into_these_in_ωB97M-V_eV": 1.12}, {"dissociative attachment": "e⁻ + Ta(SiMe3)F4 → TaF4 + SiMe3⁻", "eV": {"ωB97M-V": 1.64, "PBE0-D3(BJ)": 1.75, "r²SCAN-D4": 1.73, "B2GP-PLYP-D3(BJ)": 1.87}, "agreement": "They agree on its sign, and span 0.23 eV (14% of ωB97M-V's).", "of_which_eV": {"zero-point": -0.13, "spin–orbit": -0.01}, "dissociation_energy_of_Ta(SiMe3)F4⁻_into_these_in_ωB97M-V_eV": 2.9}]}, {"parts": [{"species": "Ta(SiMe3)F3", "name": "trifluoro(trimethylsilyl)tantalum", "spins": {"Ta(SiMe3)F3": "doublet", "Ta(SiMe3)F3⁺": "singlet", "Ta(SiMe3)F3⁻": "singlet"}, "in_ωB97M-V_eV": {"adiabatic ionisation energy": 6.61, "adiabatic electron affinity": 1.19}}, {"species": "F", "name": "fluorine atom", "spins": {"F": "doublet", "F⁺": "triplet", "F⁻": "singlet"}, "in_ωB97M-V_eV": {"adiabatic ionisation energy": 17.43, "adiabatic electron affinity": 3.34}}], "thresholds": [{"bond dissociation energy at 0 K": "Ta(SiMe3)F4 → Ta(SiMe3)F3 + F", "eV": {"ωB97M-V": 6.08, "PBE0-D3(BJ)": 5.97, "r²SCAN-D4": 6.21, "B2GP-PLYP-D3(BJ)": 6.15}, "agreement": "They agree on its sign, and span 0.24 eV (4% of ωB97M-V's).", "of_which_eV": {"zero-point": -0.09, "spin–orbit": -0.01}}, {"dissociative ionisation": "e⁻ + Ta(SiMe3)F4 → Ta(SiMe3)F3⁺ + F + 2 e⁻", "eV": {"ωB97M-V": 12.69, "PBE0-D3(BJ)": 12.53, "r²SCAN-D4": 12.7, "B2GP-PLYP-D3(BJ)": 12.69}, "agreement": "They agree on its sign, and span 0.17 eV (1% of ωB97M-V's).", "of_which_eV": {"zero-point": -0.06, "spin–orbit": -0.03}, "dissociation_energy_of_Ta(SiMe3)F4⁺_into_these_in_ωB97M-V_eV": 5.2}, {"dissociative ionisation": "e⁻ + Ta(SiMe3)F4 → Ta(SiMe3)F3 + F⁺ + 2 e⁻", "eV": {"ωB97M-V": 23.51, "PBE0-D3(BJ)": 23.41, "r²SCAN-D4": 23.73, "B2GP-PLYP-D3(BJ)": 23.52}, "agreement": "They agree on its sign, and span 0.32 eV (1% of ωB97M-V's).", "of_which_eV": {"zero-point": -0.09, "spin–orbit": -0.01}, "dissociation_energy_of_Ta(SiMe3)F4⁺_into_these_in_ωB97M-V_eV": 16.02}, {"dissociative attachment": "e⁻ + Ta(SiMe3)F4 → Ta(SiMe3)F3⁻ + F", "eV": {"ωB97M-V": 4.89, "PBE0-D3(BJ)": 4.97, "r²SCAN-D4": 5.24, "B2GP-PLYP-D3(BJ)": 4.99}, "agreement": "They agree on its sign, and span 0.35 eV (7% of ωB97M-V's).", "of_which_eV": {"zero-point": -0.13, "spin–orbit": -0.05}, "dissociation_energy_of_Ta(SiMe3)F4⁻_into_these_in_ωB97M-V_eV": 6.15}, {"dissociative attachment": "e⁻ + Ta(SiMe3)F4 → Ta(SiMe3)F3 + F⁻", "eV": {"ωB97M-V": 2.75, "PBE0-D3(BJ)": 2.75, "r²SCAN-D4": 2.92, "B2GP-PLYP-D3(BJ)": 2.79}, "agreement": "They agree on its sign, and span 0.17 eV (6% of ωB97M-V's).", "of_which_eV": {"zero-point": -0.09, "spin–orbit": -0.01}, "dissociation_energy_of_Ta(SiMe3)F4⁻_into_these_in_ωB97M-V_eV": 4.0}, {"ion pair": "e⁻ + Ta(SiMe3)F4 → Ta(SiMe3)F3⁺ + F⁻ + e⁻", "eV": {"ωB97M-V": 9.35, "PBE0-D3(BJ)": 9.31, "r²SCAN-D4": 9.42, "B2GP-PLYP-D3(BJ)": 9.34}, "agreement": "They agree on its sign, and span 0.11 eV (1% of ωB97M-V's).", "of_which_eV": {"zero-point": -0.06, "spin–orbit": -0.03}}]}], "notes": ["Some or all of the channels that give an ion of TaF4 are missing here, and they may need much less than those given."]}, "structures": [{"species": "Ta(SiMe3)F4", "spin": "singlet", "in_ωB97X-D3(BJ)": {"parts": [{"part": "Ta", "count": 1, "Hirshfeld_charge_e": 0.79}, {"part": "SiMe3", "count": 1, "distances_Å": {"Ta–Si": 2.616}, "Hirshfeld_charge_e": 0.09}, {"part": "F", "count": 2, "distances_Å": {"Ta–F": 1.866}, "Hirshfeld_charge_e": -0.22}, {"part": "F", "count": 2, "distances_Å": {"Ta–F": 1.884}, "Hirshfeld_charge_e": -0.22}], "angles_degrees": {"F–Ta–F": [91, 92, 138, 172], "F–Ta–Si": [83, 88, 111]}, "zero_point_energy_eV": 3.295, "atoms_Å": "Ta 0.000 0.000 0.000; C 1.778 1.603 -2.690; Si 0.276 2.014 -1.647; C -1.249 2.232 -2.705; C 0.589 3.521 -0.581; H 2.664 1.442 -2.058; H 1.995 2.436 -3.380; H 1.616 0.697 -3.294; H -2.137 2.427 -2.084; H -1.118 3.081 -3.396; H -1.450 1.328 -3.301; H 0.766 4.403 -1.218; H 1.473 3.373 0.058; H -0.272 3.742 0.070; F 0.714 -1.558 -0.738; F -0.804 0.549 1.592; F -1.673 -0.341 -0.795; F 1.702 0.542 0.608"}}, {"species": "Ta(SiMe3)F4⁺", "spin": "doublet", "⟨S²⟩_in_ωB97M-V": 0.75, "starts_relaxed": {"by the learned potential": 24, "by DFT": 4}, "in_ωB97X-D3(BJ)": {"parts": [{"part": "Ta", "count": 1, "Hirshfeld_charge_e": 1.03, "Hirshfeld_spin": 0.9}, {"part": "SiMe3", "count": 1, "distances_Å": {"Ta–Si": 3.561}, "Hirshfeld_charge_e": 0.55, "Hirshfeld_spin": 0.01}, {"part": "F", "count": 2, "distances_Å": {"Ta–F": 1.843}, "Hirshfeld_charge_e": -0.17, "Hirshfeld_spin": 0.02}, {"part": "F", "count": 1, "distances_Å": {"Ta–F": 2.052}, "Hirshfeld_charge_e": -0.1, "Hirshfeld_spin": 0.03}, {"part": "F", "count": 1, "distances_Å": {"Ta–F": 1.826}, "Hirshfeld_charge_e": -0.15, "Hirshfeld_spin": 0.01}], "angles_degrees": {"F–Ta–F": [87, 106, 134, 143], "F–Ta–Si": [21, 79, 80, 165]}, "zero_point_energy_eV": 3.303, "atoms_Å": "Ta 0.000 0.000 0.000; C 1.509 1.544 -4.018; Si 0.094 2.001 -2.944; C -1.426 0.971 -3.131; C -0.178 3.783 -2.608; H 2.430 2.068 -3.720; H 1.281 1.837 -5.057; H 1.694 0.459 -4.011; H -2.176 1.178 -2.351; H -1.901 1.224 -4.095; H -1.204 -0.108 -3.167; H -0.551 4.270 -3.525; H 0.757 4.288 -2.320; H -0.929 3.940 -1.818; F 0.413 -1.259 -1.281; F -1.461 1.086 0.293; F 0.666 1.416 -1.328; F 0.366 -0.792 1.604"}}, {"species": "Ta(SiMe3)F4⁻", "spin": "doublet", "⟨S²⟩_in_ωB97M-V": 0.75, "starts_relaxed": {"by the learned potential": 24, "by DFT": 3}, "in_ωB97X-D3(BJ)": {"parts": [{"part": "Ta", "count": 1, "Hirshfeld_charge_e": 0.5, "Hirshfeld_spin": 0.76}, {"part": "SiMe3", "count": 1, "distances_Å": {"Ta–Si": 2.581}, "Hirshfeld_charge_e": -0.26, "Hirshfeld_spin": 0.1}, {"part": "F", "count": 3, "distances_Å": {"Ta–F": 1.947}, "Hirshfeld_charge_e": -0.32, "Hirshfeld_spin": 0.03}, {"part": "F", "count": 1, "distances_Å": {"Ta–F": 1.958}, "Hirshfeld_charge_e": -0.31, "Hirshfeld_spin": 0.05}], "angles_degrees": {"F–Ta–F": [84, 85, 89, 95, 160, 161], "F–Ta–Si": [87, 89, 111]}, "zero_point_energy_eV": 3.221, "atoms_Å": "Ta 0.000 0.000 0.000; C -0.206 2.375 -2.861; Si 1.082 1.633 -1.681; C 2.406 0.844 -2.786; C 1.930 3.094 -0.815; H 0.265 3.061 -3.589; H -0.718 1.576 -3.421; H -0.974 2.935 -2.303; H 3.223 0.435 -2.169; H 1.972 0.007 -3.356; H 2.835 1.572 -3.499; H 2.396 3.779 -1.545; H 2.717 2.731 -0.132; H 1.207 3.667 -0.212; F -0.061 0.762 1.791; F 1.782 -0.594 0.518; F -1.936 0.111 -0.085; F -0.193 -1.262 -1.484"}}], "run_times": ["ωB97X-D3(BJ) relaxations of a neutral species, with its vibrations, and its single points in four functionals and with spin–orbit coupling, and its ions at that structure, its Hartree–Fock orbitals and its dipole in small fields, in PySCF (18 atoms): 1,212 s on 16 vCPUs (AMD EPYC).", "search over the ions' shapes, conformers and spins, with the learned potential OrbMol-v2, 3 runs (13 to 18 atoms): 48 to 99 s each on 4 vCPUs (AMD EPYC).", "ωB97X-D3(BJ) relaxations of a cation, with its vibrations, and its single points in four functionals and with spin–orbit coupling, in PySCF (18 atoms): 1,564 s on 16 vCPUs (Intel Xeon).", "ωB97X-D3(BJ) relaxations of an anion, with its vibrations, and its single points in four functionals and with spin–orbit coupling, in PySCF (18 atoms): 1,088 s on 16 vCPUs (AMD EPYC).", "ωB97X-D3(BJ) relaxations of a neutral species, with its vibrations, and its single points in four functionals and with spin–orbit coupling, in PySCF (5 atoms): 269 s on 4 vCPUs (AMD EPYC).", "ωB97X-D3(BJ) relaxations of a neutral species, with its vibrations, and its single points in four functionals and with spin–orbit coupling, and its ions at that structure, its Hartree–Fock orbitals and its dipole in small fields, in PySCF, 2 runs (1 to 13 atoms): 14 to 498 s each on 4 vCPUs (AMD EPYC).", "ωB97X-D3(BJ) relaxations of a cation, with its vibrations, and its single points in four functionals and with spin–orbit coupling, in PySCF, 2 runs (1 to 13 atoms): 10 to 216 s each on 4 vCPUs (AMD EPYC).", "ωB97X-D3(BJ) relaxations of an anion, with its vibrations, and its single points in four functionals and with spin–orbit coupling, in PySCF, 2 runs (1 to 13 atoms): 13 to 260 s each on 4 vCPUs (AMD EPYC).", "search over shapes, conformers and spins, with the learned potential OrbMol-v2 (17 atoms): 32 s on 4 vCPUs (AMD EPYC).", "ωB97X-D3(BJ) relaxations of a neutral species, with its vibrations, and its single points in four functionals and with spin–orbit coupling, and its ions at that structure, its Hartree–Fock orbitals and its dipole in small fields, in PySCF (17 atoms): 2,450 s on 8 vCPUs (AMD EPYC).", "ωB97X-D3(BJ) relaxations of a cation, with its vibrations, and its single points in four functionals and with spin–orbit coupling, in PySCF (17 atoms): 1,034 s on 8 vCPUs (AMD EPYC).", "ωB97X-D3(BJ) relaxations of an anion, with its vibrations, and its single points in four functionals and with spin–orbit coupling, in PySCF (17 atoms): 1,797 s on 8 vCPUs (AMD EPYC)."]}